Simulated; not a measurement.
{"material": "NiAl(110) on ZrSi(210) (FeB structure)", "family": "metal films on silicides and a germanide", "design": {"metal": "NiAl(110)", "substrate": "ZrSi(210)"}, "interface": "NiAl(110) on ZrSi(210) (FeB structure)", "metal_structure": "caesium chloride", "model": "A clean film on a clean face, at 0 K. It is strained to a common cell with at least six of its atoms to a layer, and never to a smaller one or a multiple of that, even where the two lattices match, so it usually meets the face at many different sites. The work of adhesion is the work to part them, or twice the metal's surface energy if that is less. The contact angle follows from it by the Young–Dupré equation.", "method": "r²SCAN+rVV10 with PAW at 450 eV, in the DFT code. The learned potential PET-MAD searched for the face's reconstruction and the film's placing, and DFT relaxed the lowest that it found, with the ceramic's lower half held and the film's outer layers rigid. There is no dipole correction. Each material's crystal and surface energy, and an insulator's band edges, were calculated once beforehand, and aren't among this design's timed runs.", "check_against_measurements": {"summary": "No measurement of wetting was found for these crystals, so the values are unchecked. On insulating oxides and halides, the same method's changes were 0.73 J/m² off, against 0.84 for predicting none.", "properties": {}}, "known_limit": "The work to part is the strained film's, while the metal's surface energy is the unstrained one. The contact angle, the cap on the work of adhesion and any interface energy therefore mix the two, and may be biased where the strain changes the film's area by over 5%, as it does in this cell. The size of that bias wasn't calculated.", "warnings": ["To fit the cell, the film is strained by over 7% in one direction, far more than a thick film would hold. The work to part is that strained film's, while the metal's surface energy, which sets the contact angle and caps the work of adhesion, is the unstrained one.", "The film is perfectly ordered, and none of its elements is let gather at a face. Its contact angle is only formal."], "work_of_adhesion_J_per_m2": 2.78, "work_to_part_J_per_m2": 2.78, "work_to_part_before_sides_relax_J_per_m2": 3.53, "work_to_part_by_PET_MAD_J_per_m2": 2.37, "given_back_as_sides_relax_J_per_m2": {"film": 0.57, "ceramic": 0.18}, "contact_angle_degrees": 67, "metal_surface_energy_J_per_m2": 2.0, "ceramic_surface_energy_mean_of_both_faces_J_per_m2": 1.79, "first_layer_above_highest_ceramic_atom_angstrom": 1.76, "first_layer_to_nearest_ceramic_atom": {"Al–Si": {"least_angstrom": 2.4, "mean_angstrom": 2.75, "film_atoms": 9, "film_atoms_near_the_least": 4, "near_means_within_angstrom": 0.35}, "Al–Zr": {"least_angstrom": 2.71, "mean_angstrom": 2.98, "film_atoms": 9, "film_atoms_near_the_least": 7, "near_means_within_angstrom": 0.35}, "Ni–Si": {"least_angstrom": 2.23, "mean_angstrom": 2.57, "film_atoms": 9, "film_atoms_near_the_least": 7, "near_means_within_angstrom": 0.35}, "Ni–Zr": {"least_angstrom": 2.52, "mean_angstrom": 2.89, "film_atoms": 9, "film_atoms_near_the_least": 4, "near_means_within_angstrom": 0.35}}, "in_the_top_angstrom_of_a_cell_of_the_bare_face": "4 Si and 4 Zr", "area_angstrom2": 109.4, "film_principal_strains": [0.0722, -0.0183], "angle_as_laid_between_film_shortest_in_plane_bond_and_face_shortest_repeat_degrees": 0.0, "k_mesh": [5, 2, 1], "crystals": ["ZrSi is indexed in Pnma, with a = 6.993 Å, b = 3.785 Å, c = 5.306 Å, as DFT relaxed it. It started from the Materials Project's entry mp-893, which PET-MAD relaxed first.", "NiAl is indexed in Pm-3m, with a = 2.857 Å, as DFT relaxed it. It started from the Crystallography Open Database's entry 9008802, which PET-MAD relaxed first."], "structure_relaxed_by_PET_MAD": {"cell_angstrom": [[0.0, 5.306, 0.0], [-20.613, 0.0, 0.0], [0.0, 0.0, 27.72]], "elements": ["Si", "Si", "Si", "Si", "Zr", "Zr", "Zr", "Zr", "Zr", "Zr", "Zr", "Zr", "Si", "Si", "Si", "Si", "Si", "Si", "Si", "Si", "Zr", "Zr", "Zr", "Zr", "Zr", "Zr", "Zr", "Zr", "Si", "Si", "Si", "Si", "Si", "Si", "Si", "Si", "Zr", "Zr", "Zr", "Zr", "Zr", "Zr", "Zr", "Zr", "Si", "Si", "Si", "Si", "Si", "Si", "Si", "Si", "Zr", "Zr", "Zr", "Zr", "Zr", "Zr", "Zr", "Zr", "Si", "Si", "Si", "Si", "Al", "Al", "Al", "Al", "Al", "Al", "Al", "Al", "Al", "Ni", "Ni", "Ni", "Ni", "Ni", "Ni", "Ni", "Ni", "Ni", "Al", "Al", "Al", "Al", "Al", "Al", "Al", "Al", "Al", "Ni", "Ni", "Ni", "Ni", "Ni", "Ni", "Ni", "Ni", "Ni", "Al", "Al", "Al", "Al", "Al", "Al", "Al", "Al", "Al", "Ni", "Ni", "Ni", "Ni", "Ni", "Ni", "Ni", "Ni", "Ni", "Al", "Al", "Al", "Al", "Al", "Al", "Al", "Al", "Al", "Ni", "Ni", "Ni", "Ni", "Ni", "Ni", "Ni", "Ni", "Ni"], "positions_angstrom": [[-3.272, 1.898, 5.5], [-13.578, 1.898, 5.5], [-8.425, 0.754, 5.5], [-18.731, 0.754, 5.5], [-0.593, 2.005, 5.85], [-10.899, 2.005, 5.85], [-5.746, 0.648, 5.85], [-16.052, 0.648, 5.85], [-2.663, 4.64, 6.326], [-12.97, 4.64, 6.326], [-7.816, 3.319, 6.326], [-18.122, 3.319, 6.326], [-5.083, 3.349, 6.205], [-15.389, 3.349, 6.205], [-10.236, 4.609, 6.206], [-20.542, 4.609, 6.206], [-6.059, 1.963, 8.141], [-16.365, 1.963, 8.141], [-0.906, 0.69, 8.142], [-11.212, 0.69, 8.142], [-3.336, 1.999, 8.307], [-13.642, 1.999, 8.307], [-8.488, 0.654, 8.307], [-18.795, 0.654, 8.307], [-5.422, 4.644, 8.825], [-15.728, 4.644, 8.825], [-0.268, 3.316, 8.825], [-10.575, 3.316, 8.825], [-7.848, 3.38, 8.988], [-18.154, 3.38, 8.988], [-2.694, 4.579, 8.988], [-13.001, 4.579, 8.988], [-8.782, 1.959, 10.714], [-19.075, 1.9, 10.725], [-3.619, 0.746, 10.73], [-13.926, 0.717, 10.717], [-6.041, 2.049, 10.888], [-16.359, 1.971, 10.844], [-0.887, 0.632, 10.864], [-11.21, 0.662, 10.888], [-8.109, 4.699, 11.394], [-18.423, 4.6, 11.45], [-2.943, 3.336, 11.446], [-13.261, 3.289, 11.466], [-0.216, 3.33, 11.53], [-10.551, 3.37, 11.562], [-5.37, 4.645, 11.588], [-15.692, 4.576, 11.502], [-6.308, 0.793, 13.341], [-16.689, 0.613, 13.222], [-1.154, 1.959, 13.265], [-11.517, 1.915, 13.39], [-8.772, 2.134, 13.43], [-19.06, 1.941, 13.527], [-3.577, 0.721, 13.513], [-13.997, 0.569, 13.468], [-0.454, 4.675, 13.814], [-10.938, 4.616, 13.956], [-5.665, 3.387, 14.013], [-16.029, 3.216, 13.742], [-2.873, 3.425, 14.212], [-13.419, 3.229, 14.276], [-8.188, 4.848, 14.087], [-18.424, 4.477, 14.365], [-14.915, 4.41, 16.166], [-12.582, 5.985, 16.147], [-17.286, 7.984, 16.193], [-21.876, 4.2, 16.375], [-19.574, 5.993, 16.167], [-24.184, 7.461, 16.226], [-28.661, 3.752, 16.224], [-26.373, 5.848, 16.064], [-30.966, 7.625, 16.078], [-14.77, 7.178, 16.014], [-12.552, 3.398, 16.343], [-16.838, 5.739, 15.474], [-21.799, 7.105, 15.555], [-19.659, 3.336, 16.134], [-24.157, 4.816, 16.083], [-28.767, 6.432, 16.042], [-26.35, 3.173, 16.529], [-30.922, 4.95, 16.409], [-16.108, 6.036, 18.059], [-13.803, 7.742, 18.203], [-18.378, 4.226, 18.16], [-22.954, 5.916, 18.161], [-20.713, 7.678, 18.153], [-25.223, 4.214, 18.26], [-29.821, 5.947, 18.246], [-27.599, 7.534, 18.222], [-32.133, 4.208, 18.294], [-13.818, 5.122, 18.203], [-32.111, 6.867, 18.186], [-16.077, 3.338, 18.216], [-20.624, 5.04, 18.243], [-18.4, 6.923, 18.128], [-23.016, 3.22, 18.199], [-27.567, 4.964, 18.123], [-25.259, 6.769, 18.248], [-29.854, 3.265, 18.257], [-14.959, 4.178, 20.199], [-12.668, 5.947, 20.199], [-17.249, 7.716, 20.199], [-21.83, 4.178, 20.199], [-19.539, 5.947, 20.199], [-24.12, 7.716, 20.199], [-28.7, 4.178, 20.199], [-26.41, 5.947, 20.199], [-30.991, 7.716, 20.199], [-14.959, 6.831, 20.199], [-12.668, 3.294, 20.199], [-17.249, 5.063, 20.199], [-21.83, 6.831, 20.199], [-19.539, 3.294, 20.199], [-24.12, 5.063, 20.199], [-28.7, 6.831, 20.199], [-26.41, 3.294, 20.199], [-30.991, 5.063, 20.199], [-16.104, 5.947, 22.22], [-13.814, 7.716, 22.22], [-18.394, 4.178, 22.22], [-22.975, 5.947, 22.22], [-20.684, 7.716, 22.22], [-25.265, 4.178, 22.22], [-29.846, 5.947, 22.22], [-27.555, 7.716, 22.22], [-32.136, 4.178, 22.22], [-13.814, 5.062, 22.22], [-32.136, 6.831, 22.22], [-16.104, 3.294, 22.22], [-20.684, 5.062, 22.22], [-18.394, 6.831, 22.22], [-22.975, 3.294, 22.22], [-27.555, 5.062, 22.22], [-25.265, 6.831, 22.22], [-29.846, 3.294, 22.22]]}, "structure_relaxed_by_DFT": {"cell_angstrom": [[0.0, 5.306, 0.0], [-20.613, 0.0, 0.0], [0.0, 0.0, 27.72]], "elements": ["Si", "Si", "Si", "Si", "Zr", "Zr", "Zr", "Zr", "Zr", "Zr", "Zr", "Zr", "Si", "Si", "Si", "Si", "Si", "Si", "Si", "Si", "Zr", "Zr", "Zr", "Zr", "Zr", "Zr", "Zr", "Zr", "Si", "Si", "Si", "Si", "Si", "Si", "Si", "Si", "Zr", "Zr", "Zr", "Zr", "Zr", "Zr", "Zr", "Zr", "Si", "Si", "Si", "Si", "Si", "Si", "Si", "Si", "Zr", "Zr", "Zr", "Zr", "Zr", "Zr", "Zr", "Zr", "Si", "Si", "Si", "Si", "Al", "Al", "Al", "Al", "Al", "Al", "Al", "Al", "Al", "Ni", "Ni", "Ni", "Ni", "Ni", "Ni", "Ni", "Ni", "Ni", "Al", "Al", "Al", "Al", "Al", "Al", "Al", "Al", "Al", "Ni", "Ni", "Ni", "Ni", "Ni", "Ni", "Ni", "Ni", "Ni", "Al", "Al", "Al", "Al", "Al", "Al", "Al", "Al", "Al", "Ni", "Ni", "Ni", "Ni", "Ni", "Ni", "Ni", "Ni", "Ni", "Al", "Al", "Al", "Al", "Al", "Al", "Al", "Al", "Al", "Ni", "Ni", "Ni", "Ni", "Ni", "Ni", "Ni", "Ni", "Ni"], "positions_angstrom": [[-3.272, 1.898, 5.5], [-13.578, 1.898, 5.5], [-8.425, 0.754, 5.5], [-18.731, 0.754, 5.5], [-0.593, 2.005, 5.85], [-10.899, 2.005, 5.85], [-5.746, 0.648, 5.85], [-16.052, 0.648, 5.85], [-2.663, 4.64, 6.326], [-12.97, 4.64, 6.326], [-7.816, 3.319, 6.326], [-18.122, 3.319, 6.326], [-5.083, 3.349, 6.205], [-15.389, 3.349, 6.205], [-10.236, 4.609, 6.206], [-20.542, 4.609, 6.206], [-6.059, 1.963, 8.141], [-16.365, 1.963, 8.141], [-0.906, 0.69, 8.142], [-11.212, 0.69, 8.142], [-3.336, 1.999, 8.307], [-13.642, 1.999, 8.307], [-8.488, 0.654, 8.307], [-18.795, 0.654, 8.307], [-5.422, 4.644, 8.825], [-15.728, 4.644, 8.825], [-0.268, 3.316, 8.825], [-10.575, 3.316, 8.825], [-7.848, 3.38, 8.988], [-18.154, 3.38, 8.988], [-2.694, 4.579, 8.988], [-13.001, 4.579, 8.988], [-8.826, 1.944, 10.71], [-19.122, 1.894, 10.719], [-3.672, 0.748, 10.727], [-13.968, 0.706, 10.718], [-6.1, 2.027, 10.903], [-16.41, 1.955, 10.85], [-0.944, 0.641, 10.878], [-11.256, 0.663, 10.888], [-8.184, 4.686, 11.389], [-18.491, 4.594, 11.426], [-3.018, 3.346, 11.423], [-13.336, 3.275, 11.447], [-0.288, 3.34, 11.518], [-10.628, 3.357, 11.546], [-5.45, 4.632, 11.584], [-15.767, 4.557, 11.487], [-6.43, 0.78, 13.377], [-16.784, 0.599, 13.208], [-1.252, 1.966, 13.247], [-11.611, 1.892, 13.394], [-8.882, 2.121, 13.421], [-19.157, 1.933, 13.506], [-3.689, 0.736, 13.491], [-14.085, 0.534, 13.464], [-0.544, 4.676, 13.784], [-11.062, 4.581, 13.912], [-5.766, 3.383, 14.002], [-16.099, 3.201, 13.708], [-2.97, 3.447, 14.178], [-13.503, 3.19, 14.259], [-8.331, 4.822, 14.094], [-18.502, 4.457, 14.333], [-14.955, 4.418, 16.12], [-12.607, 5.998, 16.107], [-17.31, 7.989, 16.159], [-21.866, 4.191, 16.352], [-19.601, 5.979, 16.148], [-24.165, 7.446, 16.199], [-28.614, 3.698, 16.186], [-26.347, 5.842, 16.058], [-30.968, 7.643, 16.055], [-14.815, 7.179, 15.999], [-12.589, 3.423, 16.296], [-16.905, 5.74, 15.432], [-21.806, 7.083, 15.509], [-19.672, 3.316, 16.12], [-24.134, 4.803, 16.04], [-28.742, 6.387, 15.986], [-26.312, 3.178, 16.515], [-30.895, 4.952, 16.328], [-16.123, 6.038, 18.011], [-13.805, 7.75, 18.147], [-18.363, 4.252, 18.101], [-22.941, 5.919, 18.106], [-20.724, 7.674, 18.111], [-25.204, 4.241, 18.216], [-29.817, 5.954, 18.179], [-27.596, 7.518, 18.166], [-32.129, 4.221, 18.22], [-13.824, 5.127, 18.147], [-32.112, 6.877, 18.126], [-16.08, 3.319, 18.174], [-20.615, 5.017, 18.215], [-18.409, 6.951, 18.091], [-23.02, 3.217, 18.154], [-27.56, 4.95, 18.081], [-25.25, 6.788, 18.222], [-29.848, 3.296, 18.204], [-14.96, 4.188, 20.139], [-12.67, 5.956, 20.139], [-17.25, 7.725, 20.139], [-21.831, 4.188, 20.139], [-19.54, 5.956, 20.139], [-24.121, 7.725, 20.139], [-28.702, 4.188, 20.139], [-26.411, 5.956, 20.139], [-30.992, 7.725, 20.139], [-14.96, 6.841, 20.139], [-12.67, 3.303, 20.139], [-17.25, 5.072, 20.139], [-21.831, 6.841, 20.139], [-19.54, 3.303, 20.139], [-24.121, 5.072, 20.139], [-28.702, 6.841, 20.139], [-26.411, 3.303, 20.139], [-30.992, 5.072, 20.139], [-16.105, 5.956, 22.159], [-13.815, 7.725, 22.159], [-18.395, 4.188, 22.159], [-22.976, 5.956, 22.159], [-20.686, 7.725, 22.159], [-25.266, 4.188, 22.159], [-29.847, 5.956, 22.159], [-27.556, 7.725, 22.159], [-32.137, 4.188, 22.159], [-13.815, 5.072, 22.159], [-32.137, 6.841, 22.159], [-16.105, 3.303, 22.159], [-20.686, 5.072, 22.159], [-18.395, 6.841, 22.159], [-22.976, 3.303, 22.159], [-27.556, 5.072, 22.159], [-25.266, 6.841, 22.159], [-29.847, 3.303, 22.159]]}, "run_times": ["search of a film's placings with PET-MAD (136 atoms): 88 s on 16 vCPUs (Intel Xeon).", "r²SCAN+rVV10 relaxation of a slab, 5 runs (64 to 136 atoms): 89 to 1,126 s each on 16 vCPUs (AMD EPYC, Intel Xeon)."]}